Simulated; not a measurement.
{"formula": "GdYZr2Sb2", "space_group": "I4mm", "property": "orbital make-up of the electronic states", "method": {"name": "r²SCAN+rVV10, with Löwdin's projections of the states", "program": "our DFT code", "known_error": "In our tests on 61 crystals, our DFT code and VASP agreed within 0.05 eV on a centre and 1 point on a share nine times in ten, but another choice of orbitals often changes a share by 10 to 60% of itself, and typically moves a centre by 0.1 eV, or by 0.3 for an early metal's d and 0.7 for a metal's p."}, "notes": ["Our DFT code projects the states on free atoms' orbitals, made orthogonal by Löwdin's method, and our own script averages over energy, so counts and shares are approximate.", "A shell's centre is the mean energy of the middle 80% of its filled states, over all its element's atoms, and its marks are the means around their 10% and 90% points. Its count includes its share of the bonds, so a formally empty shell has one too.", "r²SCAN puts Gd's filled 4f states about 3 eV too high, and its empty ones too low.", "Energies are from the Fermi level, and states are counted down to −12 eV, or −17 for Gd 5d, Y 4d, Zr 4d, Sb 5s and Sb 5p. A shell may have gaps between its marks, so its centre is a mean and needn't be a level. Weight in a distant band can pull a mark far out, and the centre too.", "Densities of states are of both spins, and are converged to about 5%, except beside narrow peaks and in dips. Those at the Fermi level are averaged over about 0.1 eV, so beside a steep edge they take in its tail.", "The rest of the states lies in shells that aren't named, such as most elements' outer s, or in no orbital, as between the atoms. Most metals' empty p shells aren't projected on, so their neighbours' counts and shares take in part of that weight.", "The d shells of Gd and Y are wide enough to take in part of the neighbours' states, so their weight in the filled states and at the Fermi level can be too high.", "These states are calculated without spin–orbit coupling, which would split Gd 4f and Sb 5p."], "caution": "The crystal's structure or ground state is in some doubt; see the notes after the results.", "values": {"filled_shells": {"Gd 5d": {"electrons_per_atom": 2.3, "centre_eV": -2.16, "lower_mark_eV": null, "upper_mark_eV": -0.4}, "Gd 4f": {"electrons_per_atom": 7.0, "centre_eV": -5.63, "lower_mark_eV": -5.7, "upper_mark_eV": -5.6}, "Y 4d": {"electrons_per_atom": 2.2, "centre_eV": -2.11, "lower_mark_eV": null, "upper_mark_eV": -0.3}, "Zr 4d": {"electrons_per_atom": 3.2, "centre_eV": -1.52, "lower_mark_eV": -4.5, "upper_mark_eV": -0.3}, "Sb 5s": {"electrons_per_atom": 1.4, "centre_eV": -10.06, "lower_mark_eV": -10.5, "upper_mark_eV": -9.0}, "Sb 5p": {"electrons_per_atom": 3.7, "centre_eV": -3.37, "lower_mark_eV": -4.7, "upper_mark_eV": -2.1}}, "states_at_the_fermi_level_per_eV_per_atom": 0.67, "mean_states_per_eV_per_atom_in_ranges_from_the_fermi_level": {"−1.5 to 0 eV": 0.78, "−0.3 to 0 eV": 0.69, "0 to 0.3 eV": 0.88, "0 to 1.5 eV": 0.92}, "shares_at_the_fermi_level_percent": {"Zr 4d": 48, "Y 4d": 20, "Gd 5d": 18, "Sb 5p": 4, "Gd 4f": 1, "the rest": 10}, "states_at_the_fermi_level_per_eV_per_atom_of_its_element": {"Gd 5d": 0.73, "Gd 4f": 0.027, "Y 4d": 0.8, "Zr 4d": 0.95, "Sb 5s": 0.007, "Sb 5p": 0.07}}, "structure": {"cell": {"a": 4.263, "c": 16.744}, "sites": [["Gd", "2a", 0, 0, 0], ["Y", "2a", 0, 0, 0.3558], ["Zr", "4b", 0, 0.5, 0.1785], ["Sb", "2a", 0, 0, 0.5478], ["Sb", "2a", 0, 0, 0.8091]], "relaxed_in": "r²SCAN+rVV10", "starting_structure": "a calculated one from the Open Quantum Materials Database"}, "ground_state": {"method": "r²SCAN+rVV10", "program": "our DFT code", "energy_above_hull_meV_per_atom": 8, "magnetic_order": "antiferromagnetic", "kind_of_order_is_decided_in_this_method": false}, "notes_on_the_results": {"notes": ["Part of Gd 5d lies far down, among the s bands, which pull its lower mark down to −6.7 eV, so that isn't given as a value.", "Part of Y 4d lies far down, among the s bands, which pull its lower mark down to −6.6 eV, so that isn't given as a value.", "Within 1.5 eV of the Fermi level the density of states, per eV and atom and averaged over about 0.1 eV, is highest (4.12) at the upper end of that range. Within 1.5 eV of the Fermi level it is lowest (0.42) at +0.60 eV.", "The remaining notes are on the crystal's structure and ground state.", "The magnetic order is undecided, since the lowest states are too close to rank with confidence.", "r²SCAN+rVV10 can choose the wrong magnetic order in a metal."]}, "run_times": {"this_property": ["Our DFT code, r²SCAN+rVV10 single point with density of states (12 atoms, 192 k-points, 1,024-point k-mesh for the density of states, spin-polarised): 46 s on 16 vCPUs (AMD EPYC)."]}}